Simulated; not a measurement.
{"material": "Pm-3m LaMg(110) on P-3m1 ZrTe₂(0001)", "family": "joints between two conductors", "design": {"substrate": "ZrTe2", "film": "LaMg", "fit": 1}, "method": "One abrupt interface between two stoichiometric slabs in vacuum, at 0 K, with the film strained to the substrate. Indices are on the axes of each space group's standard setting. Each crystal was relaxed beforehand in r²SCAN+rVV10 in VASP. The learned potential PET-MAD ranked its faces and endings, and with D3 chose the arrangement, and but for magnetic metals and some other magnets set the film's thinning and inner displacements and each slab's far face, which DFT holds as they are. r²SCAN+rVV10 in our DFT code (PAW, 480 eV, dipole correction) relaxed up to 6 Å on each side of the interface, and the same atoms of each slab alone, for up to three pairs of endings. The values are those of the pair with the highest work of separation less the cost of its two cuts, which is the potential's less what the bare slabs gain in DFT.", "check_against_measurements": {"summary": "The works were compared with published values for 30 pairs. The 6 pairs of solid elements, whose values rest on estimated surface energies, were 0.27 J/m² off (root mean square), but the 24 of a metal on a carbide, nitride or boride, mostly measured as liquid drops and then raised by 28% (the median by which the solid metals' calculated surface energies exceed their liquids' measured surface tensions), were 1.3 J/m² too high on average, and their differences hardly beat predicting none (1.15 against 1.26 J/m²). The work functions of 41 faces, nearly all of elements, were 0.31 eV off, and 0.11 eV too low on average. Works between other compounds, and the distance, are unchecked. About a fifth of the library was added after this comparison: most of its magnets, ordered alloys and semimetals, every crystal of over 24 atoms, and those with Pr, Nd or a noble gas.", "properties": {"work of separation": {"bar": "missed, with an error in a change of 1.18 J/m², against a bar of 0.45 and 1.44 for predicting no change", "least_change_taken_as_resolved": "1.45 J/m²"}, "contact potential": {"bar": "missed, with an error in a change of 0.41 eV, against a bar of 0.30 and 0.82 for predicting no change", "least_change_taken_as_resolved": "0.45 eV"}}}, "warnings": ["Nothing tests how far the two crystals would react in time, or whether this interface could be grown. Other faces, endings or oxygen contents can give very different values."], "caution": "Some of these results are doubtful; see the notes after them.", "substrate": {"formula": "ZrTe2", "space_group": "P-3m1", "lattice_lengths_A": [3.989, 3.989, 6.779], "face": "(0001)", "cells_in_the_ending": 1, "outer_planes_before_relaxing": "Te, Zr at 1.8 Å", "on_the_relaxed_bare_face": "each element's outermost atom lies at a depth of 0.0 Å for Te and 1.8 Å for Zr", "bare_work_function_eV": 5.01}, "film": {"formula": "LaMg", "space_group": "Pm-3m", "lattice_lengths_A": [3.963, 3.963, 3.963], "face": "(110)", "cells_in_the_ending": 1, "outer_planes_before_relaxing": "LaMg, LaMg at 2.8 Å", "on_the_relaxed_bare_face": "each element's outermost atom lies at a depth of 0.0 Å for Mg and 0.2 Å for La", "note": "The lattice lengths are the unstrained crystal's, and the bare levels the strained film's.", "bare_work_function_eV": 3.37}, "fit": "6 cells of LaMg(110) on 10 of ZrTe₂(0001), with [1-11] along [1-100], in 137.8 Å² and 120 atoms; the film is strained by +2.7% and +0.6% in the plane and −1.0% along its normal", "values": {"work_of_separation_J_per_m2": 1.46, "shortest_distance_across_A": 2.87, "contact_potential_eV": -1.64}, "standard_errors": {}, "definitions": {"work_of_separation_J_per_m2": "The energy to part the interface into two relaxed slabs, with the film still strained.", "shortest_distance_across_A": "The shortest distance between an atom of the substrate and one of the film.", "contact_potential_eV": "The film's work function less the substrate's, on the bare faces that join."}, "search": ["the learned potential PET-MAD, with D3's dispersion, relaxed 32 placings, and has a work of separation of 1.52 J/m² for this one", "ZrTe₂ ends, before relaxing and in one cell of its face, in Te, Zr at 1.8 Å", "LaMg ends, before relaxing and in one cell of its face, in LaMg, LaMg at 2.8 Å"], "other_endings": [], "bonding": "shortest distance across 2.87 Å (Mg–Te, the film's atom first); contacts within 1.17 times their covalent radii and 0.7 Å of both atoms' shortest: Mg–Te 5.1 per nm² at 2.87–3.26 Å, La–Te 12.3 per nm² at 3.03–3.70 Å", "structure": {"cell_A": [[0.0, 6.908, 0.0], [-19.943, 0.0, 0.0], [0.0, 0.0, 38.4]], "symbols": "Te Zr Te Te Zr Te Te Zr Te Te Zr Te Te Zr Te Te Zr Te Te Zr Te Te Zr Te Te Zr Te Te Zr Te Te Zr Te Te Zr Te Te Zr Te Te Zr Te Te Zr Te Te Zr Te Te Zr Te Te Zr Te Te Zr Te Te Zr Te La Mg La Mg La Mg La Mg La Mg La Mg La Mg La Mg La Mg La Mg La Mg La Mg La Mg La Mg La Mg La Mg La Mg La Mg La Mg La Mg La Mg La Mg La Mg La Mg La Mg La Mg La Mg La Mg La Mg La Mg", "substrate_atoms": 60, "positions_from_the_learned_potential_A": [[-13.97, 1.15, 7.36], [-15.97, 6.89, 9.12], [-15.97, 2.3, 10.89], [-13.89, 1.18, 14.14], [-16.02, 0.13, 15.77], [-16.06, 2.36, 17.71], [-15.96, 4.6, 7.36], [-17.96, 3.44, 9.12], [-17.96, 5.75, 10.89], [-15.85, 4.72, 13.99], [-17.82, 3.44, 15.58], [-18.04, 5.69, 17.41], [-9.98, 1.15, 7.36], [-11.98, 6.89, 9.12], [-11.98, 2.3, 10.89], [-9.94, 1.08, 14.24], [-11.97, 6.85, 15.91], [-12.19, 2.24, 17.76], [-11.97, 4.6, 7.36], [-13.97, 3.44, 9.12], [-13.97, 5.75, 10.89], [-11.95, 4.56, 14.2], [-14.07, 3.51, 15.89], [-14.12, 5.89, 17.68], [-5.99, 1.15, 7.36], [-7.99, 6.89, 9.12], [-7.99, 2.3, 10.89], [-6.02, 1.08, 14.24], [-7.98, 6.77, 15.99], [-7.99, 2.21, 17.79], [-7.98, 4.6, 7.36], [-9.98, 3.44, 9.12], [-9.98, 5.75, 10.89], [-7.99, 4.47, 14.28], [-10.06, 3.36, 16.01], [-10.0, 5.65, 17.83], [-2.0, 1.15, 7.36], [-4.0, 6.89, 9.12], [-4.0, 2.3, 10.89], [-2.11, 1.23, 14.07], [-3.93, 6.82, 15.9], [-3.83, 2.21, 17.74], [-3.99, 4.6, 7.36], [-6.0, 3.44, 9.12], [-5.99, 5.75, 10.89], [-4.07, 4.58, 14.1], [-5.89, 3.38, 15.98], [-5.94, 5.7, 17.77], [-17.95, 1.15, 7.36], [-0.01, 6.89, 9.12], [-0.01, 2.3, 10.89], [-17.96, 1.13, 13.9], [-0.07, 0.04, 15.64], [-19.78, 2.39, 17.4], [-0.01, 4.6, 7.36], [-2.01, 3.44, 9.12], [-2.01, 5.75, 10.89], [-0.03, 4.6, 13.99], [-2.04, 3.58, 15.85], [-1.81, 5.86, 17.71], [-7.45, 6.55, 31.03], [-7.45, 3.1, 31.04], [-5.79, 1.95, 28.36], [-9.11, 0.8, 28.39], [-7.46, 6.55, 25.6], [-7.46, 3.1, 25.6], [-5.97, 1.88, 23.02], [-9.43, 0.77, 22.83], [-7.76, 6.75, 20.1], [-6.92, 3.28, 20.31], [-10.78, 1.95, 31.03], [-10.78, 5.4, 31.04], [-9.11, 4.25, 28.36], [-12.43, 3.1, 28.39], [-10.78, 1.95, 25.6], [-10.78, 5.4, 25.6], [-9.1, 4.2, 22.88], [-12.4, 2.74, 22.8], [-10.28, 2.88, 20.13], [-10.96, 6.07, 20.51], [-17.42, 6.55, 31.03], [-17.42, 3.1, 31.04], [-15.76, 1.95, 28.36], [-19.08, 0.8, 28.39], [-17.43, 6.55, 25.6], [-17.43, 3.1, 25.6], [-15.76, 1.82, 22.81], [-19.02, 0.49, 22.64], [-16.82, 0.02, 19.96], [-17.73, 3.34, 20.13], [-14.1, 4.25, 31.03], [-14.1, 0.8, 31.04], [-12.44, 6.56, 28.36], [-15.76, 5.41, 28.39], [-14.1, 4.25, 25.6], [-14.1, 0.79, 25.6], [-12.72, 6.17, 23.03], [-16.02, 5.24, 22.77], [-14.22, 3.87, 20.05], [-13.49, 0.65, 20.26], [-0.81, 1.95, 31.03], [-0.8, 5.4, 31.04], [-19.08, 4.25, 28.36], [-2.46, 3.1, 28.39], [-0.81, 1.95, 25.6], [-0.81, 5.4, 25.6], [-19.21, 3.94, 22.94], [-2.66, 3.06, 22.7], [-1.16, 1.45, 19.99], [-0.36, 5.08, 20.24], [-4.13, 4.25, 31.03], [-4.13, 0.8, 31.04], [-2.46, 6.56, 28.36], [-5.78, 5.41, 28.39], [-4.13, 4.25, 25.6], [-4.13, 0.79, 25.6], [-2.43, 6.56, 22.86], [-5.72, 5.35, 22.69], [-3.81, 4.6, 19.82], [-4.49, 1.09, 20.39]], "relaxed_positions_A": [[-13.97, 1.15, 7.36], [-15.97, 6.89, 9.12], [-15.97, 2.3, 10.89], [-13.92, 1.24, 14.1], [-15.99, 0.14, 15.74], [-16.05, 2.4, 17.67], [-15.96, 4.6, 7.36], [-17.96, 3.44, 9.12], [-17.96, 5.75, 10.89], [-15.88, 4.74, 13.95], [-17.87, 3.49, 15.55], [-17.98, 5.68, 17.42], [-9.98, 1.15, 7.36], [-11.98, 6.89, 9.12], [-11.98, 2.3, 10.89], [-9.93, 1.07, 14.22], [-12.05, 6.91, 15.89], [-12.24, 2.28, 17.72], [-11.97, 4.6, 7.36], [-13.97, 3.44, 9.12], [-13.97, 5.75, 10.89], [-11.92, 4.61, 14.17], [-14.04, 3.6, 15.85], [-14.14, 5.92, 17.68], [-5.99, 1.15, 7.36], [-7.99, 6.89, 9.12], [-7.99, 2.3, 10.89], [-6.03, 1.05, 14.22], [-8.01, 6.72, 15.97], [-8.0, 2.19, 17.82], [-7.98, 4.6, 7.36], [-9.98, 3.44, 9.12], [-9.98, 5.75, 10.89], [-8.0, 4.45, 14.25], [-10.08, 3.33, 15.98], [-10.05, 5.64, 17.83], [-2.0, 1.15, 7.36], [-4.0, 6.89, 9.12], [-4.0, 2.3, 10.89], [-2.07, 1.22, 14.09], [-3.92, 6.9, 15.92], [-3.86, 2.21, 17.78], [-3.99, 4.6, 7.36], [-6.0, 3.44, 9.12], [-5.99, 5.75, 10.89], [-4.05, 4.59, 14.2], [-5.93, 3.32, 15.96], [-5.92, 5.67, 17.73], [-17.95, 1.15, 7.36], [-0.01, 6.89, 9.12], [-0.01, 2.3, 10.89], [-17.97, 1.16, 13.91], [-0.01, 0.03, 15.71], [-19.72, 2.39, 17.42], [-0.01, 4.6, 7.36], [-2.01, 3.44, 9.12], [-2.01, 5.75, 10.89], [-0.06, 4.62, 13.99], [-1.99, 3.53, 15.89], [-1.8, 5.82, 17.73], [-7.5, 6.47, 31.16], [-7.5, 3.02, 31.18], [-5.84, 1.86, 28.49], [-9.16, 0.71, 28.52], [-7.5, 6.46, 25.73], [-7.5, 3.01, 25.73], [-5.94, 1.82, 23.11], [-9.37, 0.78, 22.87], [-7.72, 6.65, 20.1], [-6.97, 3.17, 20.4], [-10.82, 1.86, 31.16], [-10.82, 5.32, 31.18], [-9.16, 4.17, 28.49], [-12.48, 3.02, 28.52], [-10.83, 1.86, 25.73], [-10.83, 5.31, 25.73], [-9.11, 4.2, 23.04], [-12.41, 2.86, 22.92], [-10.33, 2.77, 20.11], [-10.94, 6.01, 20.53], [-17.47, 6.47, 31.16], [-17.47, 3.02, 31.18], [-15.81, 1.86, 28.49], [-19.13, 0.71, 28.52], [-17.48, 6.46, 25.73], [-17.48, 3.01, 25.73], [-15.77, 1.79, 22.96], [-19.08, 0.47, 22.74], [-16.85, 0.09, 19.96], [-17.72, 3.47, 20.09], [-14.15, 4.16, 31.16], [-14.15, 0.71, 31.18], [-12.48, 6.47, 28.49], [-15.8, 5.32, 28.52], [-14.15, 4.16, 25.73], [-14.15, 0.71, 25.73], [-12.67, 6.3, 23.09], [-15.97, 5.25, 22.83], [-14.18, 3.91, 20.07], [-13.5, 0.64, 20.24], [-0.85, 1.86, 31.16], [-0.85, 5.32, 31.18], [-19.13, 4.17, 28.49], [-2.51, 3.02, 28.52], [-0.86, 1.86, 25.73], [-0.86, 5.31, 25.73], [-19.21, 3.92, 22.97], [-2.65, 3.03, 22.8], [-1.18, 1.52, 19.96], [-0.39, 5.15, 20.31], [-4.18, 4.16, 31.16], [-4.18, 0.71, 31.18], [-2.51, 6.47, 28.49], [-5.83, 5.32, 28.52], [-4.18, 4.16, 25.73], [-4.18, 0.71, 25.73], [-2.5, 6.51, 23.0], [-5.78, 5.3, 22.81], [-3.84, 4.6, 19.9], [-4.5, 1.11, 20.45]], "largest_force_eV_per_A": 0.051}, "notes_on_the_results": {"warnings": ["ZrTe₂ has few states at its Fermi level, which its faces, strain or doping can therefore move, and it's calculated without spin–orbit coupling."]}, "run_times": ["structure search with the learned potential PET-MAD and D3 (120 atoms): 117 s on 16 vCPUs (Intel Xeon).", "r²SCAN+rVV10 relaxation of a slab in our DFT code, 2 runs (60 to 120 atoms): 49 to 752 s each on 16 vCPUs (AMD EPYC, Intel Xeon).", "r²SCAN+rVV10 single point of a slab in our DFT code (120 atoms): 566 s on 60 vCPUs (Intel Xeon).", "r²SCAN+rVV10 single point of a slab in our DFT code (60 atoms): 76 s on 16 vCPUs (AMD EPYC).", "r²SCAN+rVV10 relaxation of a slab in our DFT code (60 atoms): 520 s on 16 vCPUs (Intel Xeon).", "r²SCAN+rVV10 single point of a slab in our DFT code (60 atoms): 1,014 s on 16 vCPUs (Intel Xeon)."]}